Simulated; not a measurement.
{"material": "Hf0.5Zr0.5O2 with Ca on 6.25% of the cation sites and W on 6.25% of the cation sites, stress-free", "series": ["Hf0.5Zr0.5O2 with 2 X on cation sites and 2 W on cation sites, in a cell of 32 formula units, stress-free: the element X changes", "Hf0.5Zr0.5O2 with n Ca on cation sites and n W on cation sites, in a cell of 32 formula units, stress-free: the number n changes", "Fluorite oxides with 2 Ca on cation sites and 2 W on cation sites, in a cell of 32 formula units, stress-free: the host changes"], "method": "Plane-wave PAW DFT in our DFT code, with static nuclei, in a neutral periodic cell of 32 formula units, Hf14Zr14Ca2W2O64. Structures were searched with the learned potential PET-MAD, which also proposed the steps, and relaxed on r²SCAN+rVV10's forces at the k-point (¼, ¼, ¼). Values in r²SCAN, PBEsol and LDA are each relaxed again in that functional, on its own lattice, and HSE06's are single points on the r²SCAN+rVV10 structures. Energies, gaps and charges are taken on four k-points that include Γ, after a search for lower electronic states, which also tries spin in the main method, and in the others if the gap is narrow. A gap is between the last filled and the first empty level there, a defect's included. The smooth cutoff is centred at 570 eV, or 510 eV in HSE06. The cell's edges are free and its angles held. The polar phase's long axis is a, its polar and spacer layers alternate along b, and its polar axis is c. Space groups are those of the pure oxides. The starting state was tested for a plateau by relaxing its atoms further, towards 0.001 eV/Å, and then its cell if they moved, and any fall of over 0.5 meV per formula unit was kept. The reversed states and any minimum on a route weren't tested so. The cations are in one fixed quasi-random arrangement. Coordinations are Hoppe's effective ones, with their weighted bond lengths. The dopants' and vacancies' sites aren't searched again in the reversed state, so it can differ in energy. Uniform reversal is a climbing elastic band on which the rows of anions along c are held in step, as is the ions' net shift along a and b. The atoms are otherwise free. A barrier is its top over the starting state. That top wasn't tested for a second unstable direction, so a lower way may lie beside it. The polarisation is half the charge that a reversal moves along c, by Berry phases. Those phases, and the images' and the reversed state's energies, are at (¼, ¼, ¼). The steepest slope is the field along c at which the band's own path would run downhill throughout. Nothing is relaxed in a field, so it only estimates the intrinsic coercive field. Real films switch by nuclei and moving walls, at lower fields. The free path holds no atoms, and its barrier depends on the cell's size. It was searched with PET-MAD, on which its way between the saddles rests. The other methods have only the saddle that is highest in the main one.", "known_errors": ["The checks against measurements give mean differences, for r²SCAN+rVV10 unless another method is named. Our marks were set beforehand. A value's is in brackets, and changes between compositions or stresses have to be within 50% of their size, with 80% going the right way.", "The polarisation by the tetragonal route, against spontaneous ones inferred from Y-doped HfO2 films: 12% off on 3 values (mark 20%). This met our marks.", "That polarisation, against √3 times the remanent one of (111) HfO2 films with Ce, Y or Zr: 2.1 times as large on 5 values (mark 20%); the changes are 46% off; 2 of 2 go the right way. This missed our marks. A remanent value counts only the part of a film that is polar and switches.", "The steepest slope of a uniform reversal's energy against its polarisation, on the route where it's least, against the coercive fields along c of (111) HfO2 films with Ce, Y or Zr: 7.7 times as large on 5 values (mark 50%). This missed our marks. Films switch by nuclei and moving walls.", "Barriers have no measured values. Other dopants weren't checked, nor the effects of vacancies or strain.", "VASP's r²SCAN+rVV10 differs by 4% on 22 barriers (of 74 meV per formula unit on average).", "In undoped crystals, on 24 barriers (of 106 meV per formula unit on average), the differences from the RPA are 5% for r²SCAN+rVV10, 7% for r²SCAN, 5% for PBEsol, 9% for LDA and 12% for HSE06.", "The free path is searched twice, the second time harder, and the lower sound one is kept. ", "Our DFT code warns that the Berry phases' mesh is coarse, but 2×2×4 k-points changed 15 polarisations by 0.3% at most.", "Another quasi-random arrangement of the dopants changed 48 uniform barriers by 11% on average, and 37 meV per formula unit at most."], "doubts": ["Some of these results are doubtful; see the notes after them."], "starting_state": {"r²SCAN+rVV10": {"a_b_c_A": [5.253, 5.047, 5.074], "volume_per_cation_site_A3": 33.63, "by_element": {"Ca": {"coordination": 6.7, "bond_A": 2.295, "bader_charge_e": 1.58}, "Hf": {"coordination": 6.6, "bond_A": 2.128, "bader_charge_e": 2.73}, "Zr": {"coordination": 6.6, "bond_A": 2.142, "bader_charge_e": 2.69}, "W": {"coordination": 6.3, "bond_A": 1.97, "bader_charge_e": 3.13}, "O": {"coordination": 3.3, "bond_A": 2.121, "bader_charge_e": -1.33}}, "mean_anion_shifts_from_fluorite_A": {"tetragonal_along_a": 0.353, "polar_along_c": 0.281, "antipolar_along_c": 0.277}}, "gap_eV": {"r²SCAN+rVV10": 2.94, "HSE06": 3.99}}, "uniform_reversal": {"by the tetragonal structure": {"motion": "The threefold oxygens go back through their fluorite sites, and the same layers end polar.", "barrier_meV_per_formula_unit": {"r²SCAN+rVV10": 35.1, "r²SCAN": 30.3, "PBEsol": 35.3, "LDA": 37.1, "HSE06": 28.3}, "polarisation_uC_per_cm2": {"r²SCAN+rVV10": 52.7, "r²SCAN": 50.2, "PBEsol": 53.2, "LDA": 55.7}, "steepest_slope_as_a_field_there_and_back_MV_per_cm": {"r²SCAN+rVV10": [8.9, 9.6], "r²SCAN": [7.3, 7.0], "PBEsol": [9.5, 9.5], "LDA": [10.6, 11.2]}, "reversed_state's_energy_meV_per_formula_unit": {"r²SCAN+rVV10": -9.2, "r²SCAN": -9.4, "PBEsol": -8.6, "LDA": -8.8}, "r²SCAN+rVV10": {"band": "It began as a straight one by the undistorted tetragonal structure, since a band by way of the relaxed tetragonal minimum was higher.", "anions'_mean_travel_against_the_cations_A": 0.561, "effective_charge_of_an_anion_over_that_travel_e": -1.97, "images": {"charge_switched_uC_per_cm2": [0.0, 7.1, 14.6, 23.0, 31.8, 42.4, 51.3, 58.1, 71.2, 81.6, 90.4, 98.1, 105.5], "energy_meV_per_formula_unit": [0.0, 6.0, 19.6, 31.5, 35.1, 30.2, 22.8, 26.3, 30.6, 25.8, 11.9, -2.9, -9.2], "largest_force_left_eV_per_A": 0.05}}, "top": {"r²SCAN+rVV10": {"a_b_c_A": [5.252, 5.089, 5.074], "volume_per_cation_site_A3": 33.9, "by_element": {"Ca": {"coordination": 7.3, "bond_A": 2.338, "bader_charge_e": 1.59}, "Hf": {"coordination": 6.2, "bond_A": 2.117, "bader_charge_e": 2.73}, "Zr": {"coordination": 6.4, "bond_A": 2.137, "bader_charge_e": 2.69}, "W": {"coordination": 4.7, "bond_A": 1.879, "bader_charge_e": 3.12}, "O": {"coordination": 3.0, "bond_A": 2.107, "bader_charge_e": -1.33}}, "mean_anion_shifts_from_fluorite_A": {"tetragonal_along_a": 0.309, "polar_along_c": 0.106, "antipolar_along_c": 0.099}}, "gap_eV": {"r²SCAN+rVV10": 3.13, "HSE06": 4.2}}}, "with the layers changing roles": {"motion": "The spacer layers turn polar as the polar ones turn into spacers. Halfway is the Pbcn structure, or the tetragonal one where the antipolar shift vanishes.", "barrier_meV_per_formula_unit": {"r²SCAN+rVV10": 38.8, "r²SCAN": 34.8, "PBEsol": 38.5, "LDA": 38.9, "HSE06": 33.2}, "polarisation_uC_per_cm2": {"r²SCAN": 50.9, "PBEsol": 53.8, "LDA": 56.2}, "steepest_slope_as_a_field_there_and_back_MV_per_cm": {"r²SCAN+rVV10": [8.9, 10.3], "r²SCAN": [7.1, 9.5], "PBEsol": [9.0, 11.0], "LDA": [10.2, 11.8]}, "reversed_state's_energy_meV_per_formula_unit": {"r²SCAN+rVV10": -4.4, "r²SCAN": -4.3, "PBEsol": -4.2, "LDA": -3.8}, "antipolar_shift_near_halfway_A": {"r²SCAN+rVV10": 0.01, "r²SCAN": 0.01, "PBEsol": 0.01, "LDA": 0.01}, "r²SCAN+rVV10": {"anions'_mean_travel_against_the_cations_A": 0.567, "effective_charge_of_an_anion_over_that_travel_e": -1.97, "images": {"charge_switched_uC_per_cm2": [0.0, 4.3, 8.8, 14.0, 21.9, 31.2, 35.2, 41.6, 47.3, 54.9, 59.5, 66.6, 74.2, 81.6, 87.8, 94.5, 100.7, 106.7], "energy_meV_per_formula_unit": [0.0, 2.5, 8.9, 18.6, 30.3, 34.9, 34.7, 31.9, 27.1, 24.8, 29.8, 36.0, 38.6, 35.7, 26.9, 13.3, 0.8, -4.4], "largest_force_left_eV_per_A": 0.07}}, "top": {"r²SCAN+rVV10": {"a_b_c_A": [5.248, 5.085, 5.074], "volume_per_cation_site_A3": 33.85, "by_element": {"Ca": {"coordination": 7.2, "bond_A": 2.332, "bader_charge_e": 1.59}, "Hf": {"coordination": 6.3, "bond_A": 2.118, "bader_charge_e": 2.73}, "Zr": {"coordination": 6.3, "bond_A": 2.134, "bader_charge_e": 2.69}, "W": {"coordination": 5.1, "bond_A": 1.901, "bader_charge_e": 3.13}, "O": {"coordination": 3.0, "bond_A": 2.107, "bader_charge_e": -1.33}}, "mean_anion_shifts_from_fluorite_A": {"tetragonal_along_a": 0.306, "polar_along_c": -0.106, "antipolar_along_c": 0.101}}, "gap_eV": {"r²SCAN+rVV10": 2.99, "HSE06": 4.05}}}, "across the cation planes": {"motion": "The threefold oxygens go on through a plane of cations, by the Pbcm structure. That moves charge the opposite way to the other two routes.", "barrier_meV_per_formula_unit": {"r²SCAN+rVV10": 135.2, "r²SCAN": 146.9, "PBEsol": 137.5, "LDA": 135.1, "HSE06": 164.2}, "polarisation_uC_per_cm2": {"r²SCAN+rVV10": 67.6, "r²SCAN": 69.3, "PBEsol": 67.5, "LDA": 67.1}, "steepest_slope_as_a_field_there_and_back_MV_per_cm": {"r²SCAN+rVV10": [16.5, 15.9], "r²SCAN": [17.5, 16.7], "PBEsol": [17.3, 16.8], "LDA": [17.4, 17.3]}, "reversed_state's_energy_meV_per_formula_unit": {"r²SCAN+rVV10": 1.3, "r²SCAN": 1.6, "PBEsol": 1.0, "LDA": 0.6}, "r²SCAN+rVV10": {"anions'_mean_travel_against_the_cations_A": 0.703, "effective_charge_of_an_anion_over_that_travel_e": -2.02, "images": {"charge_switched_uC_per_cm2": [0.0, 8.3, 18.4, 31.7, 47.9, 66.4, 85.6, 102.3, 116.1, 126.9, 135.1], "energy_meV_per_formula_unit": [0.0, 8.9, 37.3, 82.6, 121.6, 135.1, 121.4, 84.6, 40.4, 10.2, 1.3], "largest_force_left_eV_per_A": 0.04}}, "top": {"r²SCAN+rVV10": {"a_b_c_A": [5.269, 4.987, 5.009], "volume_per_cation_site_A3": 32.9, "by_element": {"Ca": {"coordination": 6.3, "bond_A": 2.295, "bader_charge_e": 1.58}, "Hf": {"coordination": 6.3, "bond_A": 2.124, "bader_charge_e": 2.71}, "Zr": {"coordination": 6.2, "bond_A": 2.13, "bader_charge_e": 2.67}, "W": {"coordination": 5.7, "bond_A": 1.923, "bader_charge_e": 3.12}, "O": {"coordination": 3.0, "bond_A": 2.1, "bader_charge_e": -1.32}}, "mean_anion_shifts_from_fluorite_A": {"tetragonal_along_a": 0.367, "polar_along_c": 0.616, "antipolar_along_c": 0.616}}, "gap_eV": {"r²SCAN+rVV10": 2.8, "HSE06": 3.82}}}}, "easiest_uniform_route": {"r²SCAN+rVV10": "by the tetragonal structure", "r²SCAN": "by the tetragonal structure", "PBEsol": "by the tetragonal structure", "LDA": "by the tetragonal structure or with the layers changing roles (within 2 meV)", "HSE06": "by the tetragonal structure"}, "lowest_free_path_found": {"search": "PET-MAD relaxed 14 paths, towards 3 reversed states. The one that was kept, by its r²SCAN+rVV10 top, began as the route by the tetragonal structure, taken as a moving front. It has 3 high summits in PET-MAD, of which r²SCAN+rVV10 refined 1.", "barrier_meV_per_formula_unit": {"r²SCAN+rVV10": 24.4, "r²SCAN": 18.3, "PBEsol": 25.8, "LDA": 28.5, "HSE06": 14.4}, "r²SCAN+rVV10": {"barrier_eV_per_cell": 0.78, "barrier_over_the_lowest_uniform_one": 0.7, "rows_of_oxygen_at_the_top": {"under a fifth of the way": 1, "on their way": 7, "over four fifths of the way": 0}}, "top": {"r²SCAN+rVV10": {"a_b_c_A": [5.274, 5.083, 5.085], "volume_per_cation_site_A3": 34.08, "by_element": {"Ca": {"coordination": 7.0, "bond_A": 2.334, "bader_charge_e": 1.59}, "Hf": {"coordination": 6.1, "bond_A": 2.112, "bader_charge_e": 2.73}, "Zr": {"coordination": 6.4, "bond_A": 2.139, "bader_charge_e": 2.69}, "W": {"coordination": 5.1, "bond_A": 1.881, "bader_charge_e": 3.13}, "O": {"coordination": 3.0, "bond_A": 2.103, "bader_charge_e": -1.33}}, "mean_anion_shifts_from_fluorite_A": {"tetragonal_along_a": 0.327, "polar_along_c": 0.116, "antipolar_along_c": 0.124}}, "gap_eV": {"r²SCAN+rVV10": 3.17, "HSE06": 4.25}}}, "changes": {"from": "Hf0.5Zr0.5O2, stress-free", "the barrier to uniform reversal by the tetragonal structure, in meV per formula unit": {"r²SCAN+rVV10": -27.1, "r²SCAN": -30.8, "PBEsol": -23.9, "LDA": -19.8, "HSE06": -31.1, "methods_agree_on_the_sign": "yes"}, "the barrier to uniform reversal with the layers changing roles, in meV per formula unit": "Not compared, as the two cases' bands pass by different structures halfway.", "the barrier to uniform reversal across the cation planes, in meV per formula unit": {"r²SCAN+rVV10": -13.0, "r²SCAN": -14.9, "PBEsol": -14.9, "LDA": -13.2, "HSE06": -17.3, "methods_agree_on_the_sign": "yes"}, "the barrier on the lowest free path found, in meV per formula unit": {"r²SCAN+rVV10": -32.4, "r²SCAN": -43.1, "PBEsol": -30.5, "LDA": -27.4, "methods_agree_on_the_sign": "yes", "note": "The two paths lead to different reversed states, by different routes, which the methods can rank differently."}, "the polarisation that reverses by the tetragonal structure, in μC/cm²": {"r²SCAN+rVV10": -1.1, "r²SCAN": -1.8, "PBEsol": -1.3, "LDA": -1.0, "methods_agree_on_the_sign": "yes"}, "the polarisation that reverses across the cation planes, in μC/cm²": {"r²SCAN+rVV10": 0.3, "r²SCAN": 0.8, "PBEsol": 0.5, "LDA": 0.4, "methods_agree_on_the_sign": "too close to tell"}}, "r²SCAN+rVV10_structure_at_the_top_by_the_tetragonal_structure": {"cell_A": [[10.504, 0.0, 0.0], [0.0, 10.178, 0.0], [0.0, 0.0, 10.147]], "fractional_positions": {"Ca": "0.0092 0.0044 0.0147; 0.5074 0.4881 0.5142", "Hf": "0.0087 0.0067 0.5083; 0.9976 0.2442 0.7587; 0.0037 0.5018 0.5141; 0.9938 0.7526 0.2624; 0.2634 0.2401 0.5091; 0.2528 0.7459 0.5055; 0.5076 0.2487 0.2709; 0.4917 0.2418 0.7595; 0.5038 0.5109 0.0119; 0.5133 0.7501 0.2609; 0.7553 0.0006 0.7704; 0.7595 0.2484 0.0066; 0.7551 0.2437 0.5223; 0.7631 0.7607 0.0138", "Zr": "0.9866 0.2491 0.2613; 0.9985 0.5054 0.0082; 0.9877 0.7498 0.7635; 0.2400 0.0106 0.2541; 0.2385 0.0017 0.7581; 0.2597 0.2416 0.9995; 0.2399 0.5003 0.7622; 0.2621 0.7584 0.0190; 0.5099 0.0103 0.0168; 0.5056 0.9953 0.5066; 0.7481 0.0092 0.2609; 0.7384 0.5030 0.2616; 0.7467 0.4964 0.7614; 0.7554 0.7369 0.5089", "W": "0.2291 0.5014 0.2636; 0.4842 0.7398 0.7588", "O": "0.1472 0.1493 0.1434; 0.1074 0.1397 0.3888; 0.1451 0.1272 0.6327; 0.1226 0.1457 0.8799; 0.0751 0.4076 0.1716; 0.1633 0.3934 0.3963; 0.0957 0.3806 0.6466; 0.1599 0.3949 0.9116; 0.1613 0.6258 0.1468; 0.1000 0.6331 0.3878; 0.1488 0.6275 0.6343; 0.0965 0.6357 0.8912; 0.1148 0.8707 0.1628; 0.1664 0.8954 0.4138; 0.0802 0.8889 0.6574; 0.1698 0.8838 0.9010; 0.3975 0.1499 0.1342; 0.3590 0.0927 0.3920; 0.3953 0.1166 0.6334; 0.3637 0.1052 0.8865; 0.3194 0.4011 0.1531; 0.3992 0.3373 0.4012; 0.3416 0.3598 0.6591; 0.4142 0.3586 0.9094; 0.4095 0.6467 0.1315; 0.3345 0.5982 0.3752; 0.3974 0.6252 0.6504; 0.3486 0.6157 0.8912; 0.3589 0.8977 0.1375; 0.4154 0.8348 0.4136; 0.3316 0.8532 0.6597; 0.4233 0.8500 0.8953; 0.6442 0.1364 0.1377; 0.6062 0.1224 0.3886; 0.6477 0.1041 0.6347; 0.6093 0.1488 0.8912; 0.5701 0.4016 0.1649; 0.6637 0.3652 0.3928; 0.6115 0.3578 0.6619; 0.6641 0.4105 0.9237; 0.6536 0.6334 0.1285; 0.6124 0.6319 0.3813; 0.6461 0.6289 0.6474; 0.5874 0.6527 0.8822; 0.6027 0.8893 0.1559; 0.6606 0.8838 0.4077; 0.5699 0.8646 0.6678; 0.6625 0.9063 0.9170; 0.8833 0.1315 0.1419; 0.8566 0.1150 0.3935; 0.8994 0.1180 0.6372; 0.8577 0.1302 0.8790; 0.8348 0.3730 0.1496; 0.9126 0.3576 0.4137; 0.8499 0.3641 0.6547; 0.9104 0.3653 0.9008; 0.9037 0.6318 0.1341; 0.8568 0.6112 0.3872; 0.8970 0.6161 0.6374; 0.8443 0.6204 0.8900; 0.8500 0.8696 0.1589; 0.9148 0.8594 0.4095; 0.8256 0.8596 0.6532; 0.8977 0.8650 0.8936"}}, "notes_on_the_results": {"doubts": ["On the free path HSE06 has only a point at the r²SCAN+rVV10 top, and is much lower there. Its own top may lie elsewhere on that path and be higher."]}, "run_times": ["tighter r²SCAN+rVV10 relaxations of the phases in our DFT code, 12 runs (96 atoms): 59 to 369 s each on 8 vCPUs (AMD EPYC, Intel Xeon).", "one route's r²SCAN+rVV10 relaxations and elastic bands in our DFT code, with starts and steps from PET-MAD, 4 runs (96 atoms): 771 to 4,182 s each on 8 vCPUs (AMD EPYC, Intel Xeon).", "a search for paths with PET-MAD, and its r²SCAN+rVV10 saddles in our DFT code, 2 runs (96 atoms): 2,171 to 4,166 s each on 16 vCPUs (Intel Xeon).", "r²SCAN+rVV10 single points in our DFT code, with a search for lower electronic states and Bader charges (96 atoms): 2,963 s on 8 vCPUs (Intel Xeon).", "the phases, bands and saddle relaxed again in r²SCAN, in our DFT code, with steps from PET-MAD (96 atoms): 1,885 s on 8 vCPUs (AMD EPYC).", "tighter r²SCAN relaxations of the phases in our DFT code (96 atoms): 205 s on 8 vCPUs (AMD EPYC).", "r²SCAN single points in our DFT code, with a search for lower electronic states (96 atoms): 550 s on 8 vCPUs (AMD EPYC).", "the phases, bands and saddle relaxed again in PBEsol, in our DFT code, with steps from PET-MAD (96 atoms): 2,438 s on 8 vCPUs (Intel Xeon).", "tighter PBEsol relaxations of the phases in our DFT code (96 atoms): 361 s on 8 vCPUs (Intel Xeon).", "PBEsol single points in our DFT code, with a search for lower electronic states (96 atoms): 248 s on 8 vCPUs (Intel Xeon).", "the phases, bands and saddle relaxed again in LDA, in our DFT code, with steps from PET-MAD (96 atoms): 1,593 s on 8 vCPUs (AMD EPYC).", "tighter LDA relaxations of the phases in our DFT code (96 atoms): 164 s on 8 vCPUs (Intel Xeon).", "LDA single points in our DFT code, with a search for lower electronic states (96 atoms): 172 s on 8 vCPUs (AMD EPYC).", "HSE06 single points in our DFT code, with a search for lower electronic states (96 atoms): 70 s on one H100.", "r²SCAN+rVV10 single points in our DFT code, with a search for lower electronic states and Berry phases (96 atoms): 1,958 s on 8 vCPUs (AMD EPYC).", "r²SCAN single points in our DFT code, with a search for lower electronic states and Berry phases (96 atoms): 2,326 s on 8 vCPUs (AMD EPYC).", "PBEsol single points in our DFT code, with a search for lower electronic states and Berry phases (96 atoms): 609 s on 8 vCPUs (Intel Xeon).", "LDA single points in our DFT code, with a search for lower electronic states and Berry phases (96 atoms): 993 s on 8 vCPUs (Intel Xeon).", "r²SCAN+rVV10 single points in our DFT code, with a search for lower electronic states, 2 runs (96 atoms): 215 to 256 s each on 8 vCPUs (AMD EPYC, Intel Xeon)."]}